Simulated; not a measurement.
{"property": "XPS core-level shifts at a defect", "host": "α-Al₂O₃", "formula": "Al2O3", "space_group": "R-3c", "defect": "Ga on a site of Al next to Ge on a site of Al", "symbol": "Ga_Al–Ge_Al(+1)", "charge": 1, "series": ["Core-level shifts of Ge in α-Al₂O₃", "Core-level shifts of Ga in α-Al₂O₃", "Core-level shifts of the host's atoms around a guest on a site of Al next to Ge on a site of Al in α-Al₂O₃"], "method": "Every value is calculated by DFT, and not measured, in the plane-wave PAW program VASP 6.6.1. The cell has 190 sites, on a lattice from r²SCAN in our DFT code, with one mean-value k-point, a cutoff of 410 eV, a finer grid for the density than usual and the PAW files Al_GW, Ga_d_GW, Ge_d_GW and O. The start is the lowest state of this charge in an earlier search of many sites, shapes and spins, in r²SCAN and HSE06. Its relaxation is in the meta-GGA r²SCAN, as a closed shell. That state's bonds, charges and core levels are used to choose at most three atoms, within 5.5 Å of the defect. On that structure, r²SCAN, the screened hybrid HSE06 and the GGA PBEsol give each one's binding energy as the difference of two total energies (ΔSCF), without and with a whole core hole. Its electron leaves the cell, the valence electrons relax, and the atoms and the other core electrons are held. The hole has no spin, and there is no spin–orbit coupling. Such an energy holds a constant of the PAW file, so only its shift is given, from a reference in the same supercell. Our own code aligns each cell with the perfect one by its far atoms' core levels, and takes out the potential of a charged defect's images, as Kumagai and Oba's point charges (Phys. Rev. B 89, 195205) in the crystal's calculated static permittivity. Bader charges are from critic2, with the smooth valence density summed in the whole density's basins, so they can differ from all-electron ones. The warm-ups start from neutral atoms' density, which in a charged cell draws a harmless warning from VASP's mixer (BRMIX).", "definitions": "A positive shift is to a higher binding energy. It's that between two peaks of one sample, with one Fermi level, in the limit of few defects. A defect that moves the Fermi level also moves all the peaks together, which isn't counted. A charged defect's own potential is counted, with no screening by free carriers or by a nearby defect of the other sign. The initial-state part is from the Kohn–Sham core level in the ground state, and the screening part is the rest, which is negative where the electrons screen the hole better than at the reference. The final state is the one that an SCF with a closed shell reached, and there are no satellites, widths or intensities. Few atoms lie beside a dilute defect, so a shift doesn't show that its peak could be seen. A small v is a vacancy.", "lab_check": "This method missed its lab check, whose mark was a mean miss of 25%. On 36 shifts of a host's atom with one or two known bonds changed, r²SCAN's mean miss was 0.63 eV, or 56% of the measured shifts' mean size (59% in HSE06 and 52% in PBEsol). Of the 34 that were measured at 0.3 eV or more, it gave 33 the right sign and 1 almost no shift, but it gave the smaller shift of Si–H in silicon the wrong sign. All are lines of O, C, Si, Ge or As, so no metal's line was checked, and none was measured at a lone defect in a bulk crystal. They are of the same bond at a surface, at an interface or in a film, where its strain, screening and charge differ. Our shift was too large in 13 of the 14 where our defect was charged (mostly O–H), and too small in 15 of the 22 where it was neutral. On 6 shifts between two forms of a guest, mostly in heavily doped or implanted samples, r²SCAN's mean miss was 2.55 eV (89%), with every sign right. Most of that miss is from two shifts in SiO₂ between forms of opposite charge, which it made about 2.5 times too large.", "known_error": "In our tests in r²SCAN, a cell about twice as large moved 35 shifts at 16 charged defects by a mean 0.02 eV (1.5% of their mean size) and at most 0.08, and 12 shifts at 6 neutral ones by a mean 0.04 eV (6%) and at most 0.15, at a deep defect in silicon. A cutoff of 600 eV with harder PAW files for the light elements moved 20 shifts by a mean 0.01 eV (0.7%). Like atoms' core levels in the perfect cells differ by up to 0.04 eV, and mostly by under 0.01, so a shift of under 0.1 eV means little. Searching 61 defects again, with three times the random moves, found a lower state at 7 of their 183 stable charges (4%).", "lines": [{"line": "Ge 2p", "atom": "Ge1", "which": "the defect's own Ge", "neighbours_in_r²SCAN": "6 O at 1.86 to 1.95 Å", "Bader_charge_in_r²SCAN_e": 2.52, "against": "the line of Ge_Al(+1) in the same crystal", "shift_eV": {"r²SCAN": -0.05, "HSE06": -0.06, "PBEsol": -0.06}, "agreement_between_methods": "The three methods agree that it's within 0.1 eV of zero. They span 0.01 eV.", "parts_in_r²SCAN_eV": {"initial_state": -0.04, "screening": -0.01}, "alignment_and_images_included_in_r²SCAN_eV": 0.01, "reference_sites_in_r²SCAN": [{"neighbours": "6 O at 1.85 to 1.96 Å", "Bader_charge_e": 2.52}]}, {"line": "Ga 2p", "atom": "Ga2", "which": "the defect's own Ga", "neighbours_in_r²SCAN": "6 O at 1.87 to 2.10 Å", "Bader_charge_in_r²SCAN_e": 1.98, "against": "the line of Ga_Al(0) in the same crystal", "shift_eV": {"r²SCAN": 0.6, "HSE06": 0.6, "PBEsol": 0.57}, "agreement_between_methods": "The three methods agree on the sign. They span 0.03 eV, or 5% of their mean size.", "parts_in_r²SCAN_eV": {"initial_state": 0.63, "screening": -0.03}, "alignment_and_images_included_in_r²SCAN_eV": 0.33, "reference_sites_in_r²SCAN": [{"neighbours": "6 O at 1.90 to 2.05 Å", "Bader_charge_e": 1.98}]}, {"line": "O 1s", "atom": "O11", "which": "the O whose bonds the defect changes most, or one of several such, which is on or near a site of its own, 2.0 Å from the nearest part of the defect", "neighbours_in_r²SCAN": "2 Al at 1.87 to 1.89 Å, 1 Ge at 1.95 Å and 1 Ga at 2.10 Å", "Bader_charge_in_r²SCAN_e": -1.51, "against": "the line of O in the perfect crystal", "shift_eV": {"r²SCAN": 0.59, "HSE06": 0.61, "PBEsol": 0.56}, "agreement_between_methods": "The three methods agree on the sign. They span 0.05 eV, or 9% of their mean size.", "parts_in_r²SCAN_eV": {"initial_state": 1.01, "screening": -0.42}, "alignment_and_images_included_in_r²SCAN_eV": 0.34, "reference_sites_in_r²SCAN": [{"neighbours": "4 Al at 1.86 to 1.97 Å", "Bader_charge_e": -1.68}]}], "structure_in_r²SCAN": {"shape": "One Ge lies on a 6-fold site of Al, with 6 O at 1.86 to 1.95 Å. One Ga lies on a 6-fold site of Al, with 6 O at 1.87 to 2.10 Å. Those two atoms are 2.76 Å apart.", "largest_force_eV_per_Å": 0.01, "triplet_above_the_closed_shell_at_this_structure_and_k_point_eV": 6.67, "nearest_and_most_shifted_atoms": {"columns": "atom, x, y and z (Å from the defect's middle), Bader charge (e), and initial-state shift (eV; Al 2p, Ga 2p, Ge 2p and O 1s) from its own site in the perfect crystal, or for one of the defect's own atoms from its reference", "rows": ["Ge1 0.000 0.000 -1.381 +2.52 -0.04", "Ga2 0.000 0.001 1.382 +1.98 +0.63", "O3 1.645 0.096 -2.237 -1.54 +1.12", "O4 -0.740 -1.473 -2.237 -1.54 +1.12", "O5 -0.906 1.377 -2.237 -1.54 +1.12", "O6 1.725 -0.111 2.104 -1.56 +0.69", "O7 -0.767 1.550 2.104 -1.56 +0.69", "O8 -0.959 -1.438 2.104 -1.56 +0.69", "O9 0.738 -1.284 -0.110 -1.51 +1.01", "O10 -1.482 0.002 -0.111 -1.51 +1.01", "O11 0.742 1.282 -0.111 -1.51 +1.01", "Al12 -0.002 -2.801 -0.922 +2.52 +0.43", "Al13 2.426 1.399 -0.922 +2.52 +0.43", "Al14 -2.425 1.402 -0.922 +2.52 +0.43", "Al15 -0.010 2.780 0.768 +2.52 +0.44", "Al16 2.412 -1.382 0.768 +2.52 +0.44"]}, "references": {"Ga_Al(0)": "One Ga lies on a 6-fold site of Al, with 6 O at 1.90 to 2.05 Å.", "Ge_Al(+1)": "One Ge lies on a 6-fold site of Al, with 6 O at 1.85 to 1.96 Å."}, "primitive_cell_Å": ["-4.7596 0.0000 0.0000", "2.3798 -4.1219 0.0000", "-2.3798 1.3740 4.3321"], "supercell_matrix": [[-2, -3, -1], [0, 2, -1], [3, 0, -1]], "nearest_image_Å": 12.7}, "run_times": ["r²SCAN relaxation in VASP, with core levels and a triplet's single point, 3 runs (190 atoms): 518 to 1,007 s each on 16 vCPUs (AMD EPYC, Intel Xeon).", "r²SCAN relaxation of the perfect cell in VASP, with core levels (190 atoms): 185 s on 16 vCPUs (Intel Xeon).", "r²SCAN single point in VASP, and its Bader charges in critic2, 4 runs (190 atoms): 328 to 488 s each on 16 vCPUs (AMD EPYC, Intel Xeon).", "r²SCAN single points without a core hole and with each, in VASP, from a semilocal warm-up, 4 runs (190 atoms): 357 to 837 s each on 16 vCPUs (AMD EPYC).", "HSE06 single point without a core hole, in VASP, from a semilocal warm-up, 4 runs (190 atoms): 898 to 1,211 s each on 16 vCPUs (AMD EPYC).", "HSE06 single point with a core hole, in VASP, from a semilocal warm-up, 6 runs (190 atoms): 961 to 1,731 s each on 16 vCPUs (AMD EPYC, Intel Xeon).", "PBEsol single points without a core hole and with each, in VASP, from a semilocal warm-up, 4 runs (190 atoms): 163 to 413 s each on 16 vCPUs (AMD EPYC, Intel Xeon).", "PBEsol single point without a core hole, in VASP, from a semilocal warm-up (190 atoms): 137 s on 16 vCPUs (AMD EPYC)."]}